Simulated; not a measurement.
{"formula": "K3NaU2S6", "space_group": "C2/m", "property": "plasma frequency and Fermi velocity", "method": {"name": "r²SCAN+rVV10", "program": "The DFT code and BoltzTraP2 26.3.1", "known_error": "In our tests on 28 metals, its plasma frequencies missed the measured ones by 13% in the median and were mostly too high, most of all in the magnets Fe and FeSn, at 1.7 and 2.6 times the measured."}, "notes": ["BoltzTraP2 interpolated the bands from 4227 irreducible k-points. The sums over the Fermi surface are at 300 K, without spin–orbit coupling. The plasma frequency is Drude's, unscreened. All electrons are taken to have one mean free path λ, which isn't calculated. Correlations that make electrons heavier are left out.", "In reality an actinide's 5f bands are much changed by spin–orbit coupling and by correlation, which are left out, so these figures are only a rough guide wherever those bands reach the Fermi level.", "These are the figures of the magnetic order that is given, and can change much with that order.", "The remaining notes are on the crystal's structure and ground state.", "A partly filled 5f shell has several states in r²SCAN, and a calculation can end in one that is up to 0.1 eV per atom above the lowest, with another gap and another ranking of the magnetic orders.", "The ground state's moments on uranium are the spins alone, without the orbital moments that spin–orbit coupling brings. The real moments on uranium, and their order, may be quite different, or they may vanish.", "r²SCAN puts the filled 5f levels of uranium too high and the empty ones too low, which can close a gap, and then makes its magnetic order unreliable.", "The ground state's two gaps alone don't show whether spin–orbit coupling has inverted the bands.", "r²SCAN+rVV10 can give a metal moments that are too large, or that the real one lacks, and can choose the wrong order."], "caution": "Some of these results are doubtful; see the notes after them.", "structure": {"cell": {"a": 7.078, "b": 12.249, "c": 7.603, "beta": 107.99}, "sites": [["K", "2a", 0, 0, 0], ["K", "4g", 0, 0.3428, 0], ["Na", "2d", 0, 0.5, 0.5], ["U", "4h", 0, 0.1674, 0.5], ["S", "4i", 0.2115, 0, 0.7028], ["S", "8j", 0.2481, 0.3209, 0.7068]], "relaxed_in": "r²SCAN+rVV10", "starting_structure": "a calculated one from the Alexandria database"}, "values": {"plasma_frequency_eV": 0.35, "rms_fermi_velocity_1e5_m_per_s": 1.09, "resistivity_times_mean_free_path_1e-16_ohm_m2": 451, "lowest_plasma_frequency_eV": 0.07, "highest_plasma_frequency_eV": 0.46, "resistivity_times_mean_free_path_along_best_axis_1e-16_ohm_m2": 270, "resistivity_times_mean_free_path_along_worst_axis_1e-16_ohm_m2": null, "spin_polarisation_of_current_percent": 100}, "ground_state": {"method": "r²SCAN+rVV10", "program": "dft", "energy_above_hull_meV_per_atom": 0, "magnetic_order": "ferromagnetic", "kind_of_order_is_decided_in_this_method": false}, "notes_on_the_results": {"notes": ["The plasma frequency is 0.46 eV along a, 0.40 along b and 0.07 normal to the ab plane, with a root mean square of 0.35.", "The resistivity times λ is 270 × 10⁻¹⁶ Ω m² along a, 353 along b and 8500 normal to the ab plane, with a harmonic mean of 451. A product of over 999 isn't given as a value, since it is only rough, and the k-mesh's noise can make it far too low.", "The mean plasma frequency is 0.35 eV for the majority spin and 0.00 eV for the minority spin, which add in squares. In these sums the two spins have 0.10 and 0.00 states per eV and atom. With one relaxation time, the current's spin polarisation is 100%, in favour of the majority spin.", "A plasma frequency under 0.2 eV may be mostly the k-mesh's noise.", "In this method it has few carriers, whose number rests on a slight overlap of the bands, so these figures are only rough.", "The remaining notes are on the crystal's structure and ground state.", "The magnetic order is undecided, since the lowest states are too close to rank with confidence.", "The magnetic order is in doubt, since the runs that ranked the orders may have filled the orbitals differently.", "The ground state's bands, in r²SCAN+rVV10, touch or overlap only slightly, and that functional can close a real gap."]}, "run_times": {"this_property": ["r²SCAN+rVV10 single point with band energies, 15 runs (12 atoms, 294 k-points, spin-polarised): from 19 s (bands at 77 k-points) to 3.0 min (bands at 553 k-points) on 16 vCPUs, summing to 19 min.", "BoltzTraP2, band interpolation and Boltzmann transport, 4 runs (12 atoms, 4 bands): from 2 s (77 irreducible k-points) to 7 s (1,411 irreducible k-points) on 4 vCPUs (AMD EPYC), summing to 14 s.", "BoltzTraP2, band interpolation and Boltzmann transport (12 atoms, 4 bands, 4,227 irreducible k-points): 58 s on 32 vCPUs (Intel Xeon).", "Together these used 5.5 vCPU-hours."]}}